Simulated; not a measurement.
{"material": "amorphous SiO₂/largely crystalline HfO₂ with an oxide layer of Tl, at 10.9×10¹⁴ cations/cm²", "family": "thinner and thicker dipole layers between amorphous silica and largely crystalline hafnia", "design": {"dopant": "Tl", "codopant": null, "share": 50, "cations": 12}, "added_cations_1e14_per_cm2": {"Tl": 10.88}, "method": "Learned potentials made this structure. NEP89 quenched the two films, and PET-MAD relaxed them, and then, with every mass set to 25 u, melted the middle of the stack at 5000 K, held it at 3200 K for 4.5 ps, cooled it to 1400 K in 9 ps and then to 100 K, and relaxed it. r²SCAN at 500 eV (PAW, Γ point, dipole correction) then relaxed it for up to 12 steps, towards 0.12 eV/Å. Atoms tagged 0 stayed where the potentials put them, and those tagged 2 moved as one body. The undoped stacks' and crystalline oxides' values were calculated beforehand in the DFT code, with the same PAW files. A threshold shift is the vacuum step of a blank, which is the same stack with a layer of HfO₂, less this stack's. The blank's layer has as many cations as this one. What HSE06 adds to the blank is taken from a blank with eight. No cell was tested for whether bonds still join the silica to the hafnia.", "check_against_measurements": "At this dose the method failed its check. With La, Al and Y, mean shifts from the blank were 0.37 V off, where predicting no shift gives 0.29, though the three came out in the measured order. From the stack with no layer, which wasn't the check's zero, they were 0.20 V off. The measured values were interpolated or scaled from other doses, and the other elements and quantities are unchecked at this one. No measured shift was compared for Tl.", "limits": "There is no silicon channel, gate metal or fixed charge, and the layer was put at the interface by hand. The potentials have no explicit long-range electrostatics. PET-MAD's energies favour large dipoles more than r²SCAN's do, so it probably exaggerates differences between layers. The slab's free faces can set its gap. The melt's height is fixed by an assumed volume for each oxide, which the added thickness mostly repeats.", "note": "This is one small glass. Its step scatters from glass to glass by 0.6 to 1.2 V, depending on the layer, so only the mean of many is a prediction. A state's shares are as the DFT code divides it among the atoms, and another division would give other shares.", "zero_of_the_shifts": "The blank only adds HfO₂ to HfO₂, which should shift nothing, yet its vacuum step lies 0.41 ± 0.05 V from that of the stack with no layer, for an unknown cause. So the zero of these shifts is unsure by about that much, and those from the blank were mostly more negative than the measured ones.", "threshold_shift_of_all_cells_V": {"mean": -1.462, "standard_error": 0.076, "cells": 119, "mean_from_the_stack_with_no_layer": -1.042}, "r2SCAN": {"vacuum_step_hafnia_less_silica_eV": 1.357, "slab_gap_eV": 1.801, "highest_filled_state_shares": {"O": 0.56, "Si": 0.0, "Hf": 0.02, "Tl": 0.42}, "lowest_empty_state_shares": {"O": 0.54, "Si": 0.44, "Hf": 0.0, "Tl": 0.02}, "threshold_shift_V": -2.795, "largest_force_left_eV_per_angstrom": 0.109, "dopants": {"Tl": {"effective_coordination_number": 2.55, "oxygen_bond_angstrom": 2.482, "share_of_its_oxygens_on_Si": 0.26, "share_of_its_oxygens_on_Hf": 0.74}}, "Si_O_Si_bridges": 45, "oxygens_on_one_Si": 5, "O_O_bonds": 0}, "structure_from_the_learned_potentials": {"cell_angstrom": [10.5, 10.5, 31.0], "elements": "O Si Si O O Si Si O O Si O O O O O O Si Si O O O O O Si O O O O O Si O O Si Si Si O O O O O Si O Si O O Si O Si O O O O O O Si Si Si O Si O Si O O O O O Si Si Si O O O O O Hf O O O O O Hf O Hf O Hf O O O O Hf O O O O O Hf O Hf Hf O Hf O O Hf Hf O O O O Hf O O Hf O O Hf Hf O Hf Hf O Hf Hf O O O Hf O O O O Hf O Hf O O Hf Hf O O O O O O Tl Tl Tl O Tl Tl Tl Tl Tl O Tl Tl O O O O Tl Tl", "tags": "100010010110110111110011000011111010011100101100100110011100101100100111222212212121221211222221122221211212112212211212111111212112211222111111111111111111111111", "positions_angstrom": [[1.96, 3.054, 10.858], [0.858, 0.258, 6.808], [0.683, 7.931, 6.46], [0.767, 7.976, 8.09], [8.955, 3.307, 13.589], [5.648, 7.048, 6.715], [1.409, 3.101, 6.873], [5.968, 7.188, 13.791], [6.904, 7.275, 5.662], [4.653, 1.35, 10.725], [0.125, 9.526, 12.684], [8.52, 2.298, 8.336], [6.446, 1.364, 10.497], [4.277, 10.263, 10.697], [2.857, 6.079, 8.18], [4.081, 8.245, 12.247], [5.484, 5.664, 14.294], [9.097, 3.954, 12.16], [8.857, 7.798, 11.572], [2.052, 8.934, 10.328], [10.346, 3.455, 6.615], [1.143, 9.414, 5.926], [4.403, 2.247, 12.029], [9.61, 9.262, 11.53], [4.306, 6.373, 6.059], [8.108, 4.556, 7.114], [7.948, 8.412, 7.747], [8.141, 2.042, 5.862], [8.484, 0.001, 11.461], [7.701, 2.642, 9.723], [2.582, 4.129, 13.033], [2.134, 5.777, 10.9], [5.702, 7.983, 12.432], [8.178, 8.204, 6.126], [6.975, 10.261, 11.071], [1.36, 10.481, 8.331], [1.685, 6.778, 5.932], [3.946, 1.927, 9.408], [6.609, 9.394, 9.769], [6.678, 4.935, 15.081], [8.206, 0.493, 6.416], [6.148, 6.028, 7.863], [1.688, 4.406, 11.712], [6.993, 0.261, 7.511], [5.109, 4.697, 12.973], [3.579, 8.736, 10.761], [1.627, 2.932, 8.46], [8.802, 3.104, 6.939], [10.05, 9.373, 9.966], [5.395, 8.51, 7.444], [6.852, 3.969, 9.365], [0.116, 4.519, 11.966], [4.041, 7.386, 9.933], [9.749, 0.4, 6.93], [2.838, 5.842, 6.586], [2.847, 3.116, 9.513], [7.931, 6.585, 11.037], [6.397, 7.095, 11.254], [6.639, 9.308, 8.179], [1.596, 1.596, 6.24], [4.091, 3.432, 13.23], [2.412, 4.269, 6.3], [6.3, 9.53, 12.35], [8.69, 2.886, 10.947], [9.667, 7.594, 5.937], [8.064, 9.692, 5.421], [3.263, 5.965, 9.712], [0.899, 9.18, 9.181], [7.376, 5.182, 8.431], [8.209, 6.116, 9.487], [4.27, 2.752, 14.645], [3.838, 4.422, 9.648], [4.553, 6.537, 23.767], [4.223, 8.286, 25.578], [3.074, 10.037, 25.152], [7.032, 4.787, 25.532], [5.894, 6.262, 19.807], [9.476, 8.29, 25.576], [7.074, 10.04, 23.573], [8.444, 1.221, 21.626], [0.41, 1.287, 24.046], [9.893, 8.166, 18.056], [5.667, 4.786, 24.054], [6.117, 3.03, 19.972], [3.077, 3.037, 25.15], [1.779, 4.792, 25.528], [3.173, 5.036, 21.237], [7.08, 6.531, 23.571], [8.823, 3.111, 19.982], [7.225, 9.914, 21.506], [4.55, 3.037, 23.759], [4.549, 10.04, 23.768], [9.802, 6.541, 23.763], [1.778, 1.287, 25.518], [9.475, 4.792, 25.579], [2.104, 10.097, 21.314], [3.11, 8.272, 21.087], [8.33, 6.537, 25.156], [5.665, 1.289, 24.057], [9.473, 1.283, 25.574], [8.329, 3.038, 25.161], [3.235, 1.321, 21.686], [1.825, 3.041, 23.566], [2.069, 3.014, 21.363], [4.884, 4.623, 20.264], [7.08, 3.038, 23.574], [7.233, 9.577, 16.851], [9.801, 3.041, 23.77], [5.555, 1.3, 17.963], [9.87, 1.272, 20.166], [9.795, 10.037, 23.757], [7.034, 8.287, 25.524], [9.866, 4.892, 20.183], [1.825, 10.034, 23.565], [1.829, 6.537, 23.566], [7.428, 3.021, 21.512], [7.215, 6.607, 21.423], [4.219, 1.292, 25.578], [7.267, 0.296, 18.307], [3.077, 6.536, 25.154], [6.024, 10.14, 19.867], [4.722, 1.311, 20.152], [2.007, 6.689, 21.509], [3.557, 3.016, 19.776], [0.681, 4.711, 21.843], [0.852, 2.756, 19.802], [0.416, 4.791, 24.051], [3.236, 0.047, 19.549], [1.782, 8.289, 25.523], [0.779, 6.606, 19.941], [5.977, 8.269, 21.961], [8.328, 10.036, 25.154], [7.031, 1.291, 25.533], [9.887, 8.314, 20.114], [8.532, 9.949, 19.815], [4.222, 4.783, 25.573], [0.414, 8.291, 24.048], [5.663, 8.288, 24.054], [8.658, 6.565, 19.9], [5.912, 1.272, 21.908], [5.865, 4.728, 21.964], [0.683, 1.317, 21.896], [0.611, 10.082, 19.927], [9.099, 1.23, 18.118], [8.387, 3.468, 17.472], [8.93, 5.678, 14.865], [4.294, 8.366, 18.935], [0.666, 8.331, 21.91], [9.872, 9.818, 16.491], [0.536, 1.081, 13.776], [7.592, 7.009, 17.629], [2.284, 7.032, 14.369], [4.501, 4.023, 16.797], [8.47, 8.274, 21.66], [6.996, 2.369, 14.738], [2.092, 1.62, 17.934], [8.369, 4.856, 21.698], [10.04, 4.843, 18.164], [4.162, 5.886, 15.174], [8.164, 5.285, 11.98], [4.928, 10.384, 16.046], [1.01, 6.481, 17.486]]}, "structure_after_r2SCAN": {"cell_angstrom": [10.5, 10.5, 31.0], "elements": "O Si Si O O Si Si O O Si O O O O O O Si Si O O O O O Si O O O O O Si O O Si Si Si O O O O O Si O Si O O Si O Si O O O O O O Si Si Si O Si O Si O O O O O Si Si Si O O O O O Hf O O O O O Hf O Hf O Hf O O O O Hf O O O O O Hf O Hf Hf O Hf O O Hf Hf O O O O Hf O O Hf O O Hf Hf O Hf Hf O Hf Hf O O O Hf O O O O Hf O Hf O O Hf Hf O O O O O O Tl Tl Tl O Tl Tl Tl Tl Tl O Tl Tl O O O O Tl Tl", "tags": "100010010110110111110011000011111010011100101100100110011100101100100111222212212121221211222221122221211212112212211212111111212112211222111111111111111111111111", "positions_angstrom": [[1.972, 3.008, 10.854], [0.858, 0.258, 6.808], [0.683, 7.931, 6.46], [0.767, 7.976, 8.09], [8.924, 3.238, 13.606], [5.648, 7.048, 6.715], [1.409, 3.101, 6.873], [5.93, 7.116, 13.808], [6.904, 7.275, 5.662], [4.639, 1.306, 10.717], [0.14, 9.502, 12.666], [8.52, 2.298, 8.336], [6.429, 1.326, 10.493], [4.274, 10.217, 10.686], [2.857, 6.079, 8.18], [4.069, 8.199, 12.25], [5.464, 5.579, 14.317], [9.091, 3.914, 12.201], [8.864, 7.78, 11.537], [2.055, 8.902, 10.307], [10.346, 3.455, 6.615], [1.143, 9.414, 5.926], [4.396, 2.204, 12.01], [9.612, 9.245, 11.529], [4.306, 6.373, 6.059], [8.108, 4.556, 7.114], [7.948, 8.412, 7.747], [8.141, 2.042, 5.862], [8.471, -0.029, 11.471], [7.705, 2.647, 9.734], [2.57, 4.036, 13.049], [2.134, 5.7, 10.897], [5.684, 7.919, 12.455], [8.178, 8.204, 6.126], [6.965, 10.222, 11.09], [1.36, 10.481, 8.331], [1.685, 6.778, 5.932], [3.94, 1.882, 9.389], [6.614, 9.375, 9.762], [6.662, 4.828, 15.059], [8.206, 0.493, 6.416], [6.148, 6.028, 7.863], [1.685, 4.339, 11.741], [6.993, 0.261, 7.511], [5.081, 4.639, 12.975], [3.572, 8.69, 10.777], [1.627, 2.932, 8.46], [8.802, 3.104, 6.939], [10.049, 9.384, 9.958], [5.395, 8.51, 7.444], [6.852, 3.969, 9.365], [0.114, 4.45, 11.974], [4.034, 7.342, 9.938], [9.749, 0.4, 6.93], [2.838, 5.842, 6.586], [2.853, 3.083, 9.52], [7.936, 6.554, 11.052], [6.398, 7.054, 11.265], [6.639, 9.308, 8.179], [1.596, 1.596, 6.24], [4.078, 3.369, 13.241], [2.412, 4.269, 6.3], [6.295, 9.465, 12.35], [8.682, 2.868, 10.955], [9.667, 7.594, 5.937], [8.064, 9.692, 5.421], [3.254, 5.923, 9.721], [0.899, 9.18, 9.181], [7.376, 5.182, 8.431], [8.208, 6.108, 9.483], [4.282, 2.658, 14.634], [3.846, 4.388, 9.606], [4.132, 6.461, 23.975], [3.802, 8.21, 25.786], [2.653, 9.96, 25.36], [6.611, 4.711, 25.74], [5.468, 6.172, 19.995], [9.055, 8.213, 25.783], [6.653, 9.964, 23.78], [8.029, 1.147, 21.834], [-0.01, 1.211, 24.254], [9.496, 8.094, 18.259], [5.246, 4.71, 24.261], [5.677, 2.948, 20.177], [2.656, 2.96, 25.358], [1.358, 4.716, 25.736], [2.752, 4.964, 21.454], [6.659, 6.455, 23.778], [8.377, 3.021, 20.158], [6.793, 9.83, 21.717], [4.129, 2.961, 23.967], [4.128, 9.963, 23.975], [9.38, 6.464, 23.97], [1.357, 1.211, 25.726], [9.054, 4.716, 25.786], [1.674, 10.027, 21.523], [2.677, 8.195, 21.26], [7.909, 6.461, 25.363], [5.244, 1.213, 24.265], [9.052, 1.206, 25.782], [7.908, 2.962, 25.368], [2.825, 1.262, 21.9], [1.404, 2.965, 23.774], [1.645, 2.961, 21.585], [4.459, 4.555, 20.48], [6.66, 2.961, 23.782], [6.868, 9.456, 17.057], [9.38, 2.965, 23.978], [5.215, 1.229, 18.068], [9.451, 1.192, 20.392], [9.374, 9.961, 23.965], [6.613, 8.21, 25.732], [9.446, 4.8, 20.395], [1.404, 9.958, 23.773], [1.408, 6.46, 23.773], [6.999, 2.94, 21.72], [6.791, 6.532, 21.629], [3.798, 1.215, 25.786], [6.878, 0.188, 18.505], [2.656, 6.46, 25.361], [5.592, 10.091, 20.055], [4.294, 1.25, 20.398], [1.582, 6.614, 21.723], [3.122, 2.95, 19.965], [0.259, 4.64, 22.046], [0.41, 2.722, 20.025], [-0.005, 4.715, 24.259], [2.81, 0.002, 19.753], [1.361, 8.213, 25.73], [0.359, 6.512, 20.142], [5.556, 8.192, 22.144], [7.907, 9.96, 25.362], [6.61, 1.215, 25.741], [9.468, 8.235, 20.34], [8.11, 9.865, 20.036], [3.8, 4.706, 25.781], [-0.006, 8.214, 24.255], [5.242, 8.212, 24.262], [8.235, 6.488, 20.098], [5.495, 1.195, 22.114], [5.451, 4.651, 22.163], [0.272, 1.24, 22.084], [0.187, 10.0, 20.137], [8.707, 1.113, 18.304], [7.963, 3.34, 17.689], [8.929, 5.444, 15.117], [3.851, 8.337, 19.137], [0.246, 8.252, 22.106], [9.439, 9.718, 16.679], [0.432, 0.908, 14.048], [7.266, 6.83, 17.802], [2.586, 7.49, 15.182], [4.337, 3.832, 16.863], [8.053, 8.192, 21.871], [6.949, 2.23, 14.818], [1.7, 1.653, 18.177], [7.96, 4.769, 21.886], [9.592, 4.778, 18.344], [4.15, 5.778, 15.211], [8.183, 5.254, 11.976], [4.645, 10.362, 16.204], [0.589, 6.394, 17.705]]}, "run_times": ["melt and quench of 2 cells with the learned potential PET-MAD, 64 runs (162 atoms): 2,665 to 5,609 s each on 4 vCPUs (AMD EPYC, Intel Xeon).", "r²SCAN relaxation, 119 runs (162 atoms): 107 to 829 s each on 16 vCPUs (AMD EPYC, Intel Xeon).", "HSE06 single point, 4 runs (162 atoms): 426 to 900 s each on 16 vCPUs (AMD EPYC, Intel Xeon)."]}